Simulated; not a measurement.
{"formula": "LiCa4B3N6", "space_group": "Im-3m", "property": "Seebeck coefficient against doping and temperature", "of": {"carriers": "holes"}, "method": {"name": "Boltzmann equation at a constant relaxation time, on HSE06's bands with spin–orbit coupling, as our own script fitted them to its levels and r²SCAN's", "program": "The DFT code and BoltzTraP2 26.3.1", "known_error": "In our only tests with gaps over 1 eV in r²SCAN, on three oxides and TiCoSb, whose gaps reach 2.2 eV, it fell short of all 14 measured coefficients, typically by a third."}, "notes": ["BoltzTraP2 interpolated the bands from 51 k-points that symmetry leaves distinct, and misses further points near the edges by about 1 meV.", "Each mass is that of one parabolic band with as many holes and the same conductivity or Seebeck coefficient.", "While one sign of carrier conducts, the coefficient depends on how the relaxation time changes with energy, and not on its length. The second set of values has scattering in proportion to the density of states, which in doped crystals missed measurements by more, nearly always falling short, and sometimes had the wrong sign.", "The highest power factor is sought among the dopings of 10¹⁷ to 10²¹ per cm³ that give the coefficient the carriers' own sign, and leave the Fermi level within 0.5 eV of the gap.", "Doping only moves the Fermi level in the static crystal's bands, which is crude at 10²¹ per cm³. Phonon drag and polarons are left out, and whether the crystal can be so doped or so heated isn't calculated.", "The remaining notes are on the crystal's structure and ground state.", "The gap in r²SCAN is typically 20 to 30% too narrow, by our tests."], "values": {"net_doping_per_cm3": [1e+18, 1e+19, 1e+20, 1e+21], "seebeck_coefficient_microvolt_per_K": {"300 K": [558, 361, 177, 51], "600 K": [652, 454, 260, 99], "900 K": [707, 509, 313, 137]}, "seebeck_coefficient_with_scattering_by_density_of_states_microvolt_per_K": {"300 K": [495, 301, 131, 24], "600 K": [594, 396, 206, 54], "900 K": [647, 448, 254, 82]}, "conductivity_over_relaxation_time_1e18_per_ohm_m_s": {"300 K": [0.034, 0.34, 3.3, 30], "600 K": [0.032, 0.32, 3.2, 29], "900 K": [0.03, 0.3, 2.9, 27]}, "fermi_level_below_the_valence_band_top_eV": {"300 K": [-0.1, -0.04, 0.04, 0.2], "600 K": [-0.26, -0.14, -0.01, 0.19], "900 K": [-0.44, -0.26, -0.08, 0.16]}, "conductivity_mass_in_electron_masses": {"300 K": [0.83, 0.83, 0.85, 0.95], "600 K": [0.88, 0.88, 0.89, 0.99], "900 K": [0.95, 0.95, 0.96, 1.1]}, "seebeck_mass_in_electron_masses": {"300 K": [1.6, 1.7, 1.7, 1.7], "600 K": [1.7, 1.7, 1.7, 1.8], "900 K": [1.7, 1.7, 1.8, 1.8]}, "highest_power_factor_over_relaxation_time_1e10_W_per_m_K2_s": {"300 K": 11, "600 K": 30, "900 K": 51}, "doping_at_that_power_factor_per_cm3": {"300 K": 2e+20, "600 K": 5e+20, "900 K": 9e+20}, "seebeck_coefficient_at_that_power_factor_microvolt_per_K": {"300 K": 132, "600 K": 137, "900 K": 145}, "gap_of_these_bands_eV": 3.34}, "structure": {"cell": {"a": 7.085}, "sites": [["Li", "2a", 0, 0, 0], ["Ca", "8c", 0.25, 0.25, 0.25], ["B", "6b", 0, 0.5, 0.5], ["N", "12e", 0.312, 0, 0]], "relaxed_in": "r²SCAN", "starting_structure": "a measured one from the Crystallography Open Database"}, "ground_state": {"method": "r²SCAN", "program": "dft", "energy_above_hull_meV_per_atom": 0, "magnetic_order": "none"}, "notes_on_the_results": {"notes": ["The bands are r²SCAN's, corrected by a fit to HSE06's own levels at 45 k-points. Near the edges the fit misses a point that is left out of it by about 2 meV, on average.", "The bands have a gap of 3.34 eV, against a gap of 2.73 eV in r²SCAN with spin–orbit coupling.", "Within 0.3 eV of their top, the valence bands have maxima at H (one valley, shared by 2 bands) and at H (one valley, 0.01 eV lower). Valleys with a barrier of under 15 meV between them count as one."]}, "run_times": {"this_property": ["r²SCAN+SOC single point with band energies, 3 runs (14 atoms, 4×4×4 k-mesh): from 14 s (bands at 59 k-points) to 17 s (bands at 16 k-points) on 16 vCPUs, summing to 48 s.", "r²SCAN+SOC single point with band energies (14 atoms, 4×4×4 k-mesh, bands at 4 k-points): 21 s on 4 vCPUs (Intel Xeon).", "Gaussian-process model of a hybrid's correction to the bands, 3 runs: 1 s each on 4 vCPUs (AMD EPYC), summing to 3 s.", "HSE06+SOC single point with band energies, 2 runs (14 atoms, 3×3×3 k-mesh, light settings): 42 s (bands at 18 k-points) and 87 s (bands at 23 k-points) on 16 vCPUs.", "BoltzTraP2, band interpolation and Boltzmann transport (14 atoms, 7 bands, 51 irreducible k-points): 4 s on 4 vCPUs (AMD EPYC).", "BoltzTraP2, band interpolation and search for valleys (14 atoms, 7 bands, 51 irreducible k-points): 2 s on 4 vCPUs (AMD EPYC).", "Together these used 49 vCPU-minutes."]}}